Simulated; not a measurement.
{"material": "LaYO₃/Ba₀.₅Pb₀.₅HfO₃ on Ba₀.₅Pb₀.₅HfO₃(001)", "family": "junctions of perovskite oxides", "design": {"substrate": "Ba0.5Pb0.5HfO3", "face": "001", "first": "LaYO3", "second": "Ba0.5Pb0.5HfO3"}, "junction": "LaYO₃/Ba₀.₅Pb₀.₅HfO₃ on Ba₀.₅Pb₀.₅HfO₃(001)", "structure": "perovskite", "substrate": "Ba₀.₅Pb₀.₅HfO₃", "face": "(001)", "method": {"program": "dft", "version": "0.2.0 for most permittivities and relaxations of superlattices", "settings": "PAW at 520 eV. Each layer is relaxed in r²SCAN as a strained bulk crystal. Its band edges are those of a dielectric-dependent hybrid, which is PBE0 with its share of exact exchange set once to the inverse of the layer's electronic permittivity in r²SCAN. r²SCAN adds the shifts from a finer k-mesh and from spin–orbit coupling. The potentials at the atoms of an r²SCAN superlattice line up the two layers, whose middles are held while the interfaces relax, and the barriers are the mean of its two interfaces'."}, "check_against_measurements": {"summary": "The barrier for holes was compared with five measured junctions (Schafranek et al., 2011; Treske et al., 2015; Baniecki et al., 2017; Kim et al., 2019; Hoffmann et al., 2026), which are too few for a verdict. Two of the five are photoemission values that their authors think 0.3 and 0.4 eV too small, and two more junctions were left out since laboratories disagree. Its mean error was 0.58 eV in a value, more than the measured values' mean size of 0.34 eV, and 0.43 eV in a change between two junctions, which beats predicting no change (0.73 eV) only through one of the five. Two barriers calculated as 1.1 eV were measured as 0.16 and 0.30 eV, and one calculated as −0.54 eV as 0.15 eV. HSE06, which hadn't been chosen beforehand, did better on the same five, with 0.37 eV in a value and 0.16 eV in a change. The barrier for electrons did worse than predicting no change, with a mean error of 1.2 eV on six junctions, whose values were derived from valence offsets and gaps, or from tunnelling fits that their authors call underestimates (Kim et al., 2017 and 2019; Cho et al., 2021). Alloys and the gaps are unchecked.", "properties": {"barrier for holes": {"bar": "missed, with too few cases, an error in a change of 0.43 eV, against a bar of 0.35 and 0.73 for predicting no change, and an error in a value of 0.58 eV, against a bar of 0.17", "least_change_taken_as_resolved": "0.75 eV"}}, "failed": {"barrier for electrons": "an error in a change of 0.83 eV, against a bar of 0.13 and 0.27 for predicting no change"}}, "warnings": "An alloy is one small ordered cell, the interfaces are undoped, and the atoms don't vibrate. Whether a layer could be grown, or would relax its strain, separate or take another structure, is untested. Each bulk layer keeps a centre of inversion, so a ferroelectric is calculated unpolarised. The superlattice's free planes can polarise. In five junctions with a titanate, barring their moves in the plane changed the r²SCAN line-up by up to 0.05 eV. Relaxed in the DFT code's r²SCAN, eleven alloys' lattice constants lay from 0.1% below to 0.8% above the interpolated ones, so an alloy's strains can be out by that much. Two B cations in equal amounts are in rock-salt order, whose gap may be far from a random alloy's. The layers share an AO plane at one interface and a BO₂ plane at the other, and the barriers are the mean of the two. Those planes leave no charge even where the cations' valences differ, so any electron gas is left out.", "definitions": "The barrier for electrons is the second layer's conduction edge less the first's, and that for holes is the first's valence edge less the second's. Of the four methods, the last is the result, and the only one that the check against measurements speaks of. The substrate only sets the lattice in the plane. Strain is positive under tension, against a lattice that in an alloy is interpolated linearly between calculated ones.", "barriers_from_the_first_layer_into_the_second_eV": {"r²SCAN": {"electrons": -1.229, "holes": 0.203}, "HSE06": {"electrons": -1.474, "holes": -0.062}, "dielectric-dependent hybrid": {"electrons": -1.564, "holes": -0.233}, "that hybrid with spin–orbit coupling": {"electrons": -2.155, "holes": -0.231}}, "calculated_alignment": "straddling (type I)", "layers": [{"material": "LaYO₃", "is_an_ordered_model_of_an_alloy": false, "strains_along_the_cell_vectors_in_the_plane_percent": [-2.32, -2.32], "principal_strains_in_the_plane_percent": [-2.32, -2.32], "strain_along_the_growth_percent": 2.87, "mean_bonds_A": {"Y–O": 2.249}, "mean_B_O_B_angles_degrees": {"in the plane": 139.2, "across the plane": 139.5}, "electronic_permittivity_r2scan": 4.25, "share_of_exact_exchange": 0.235, "orbitals_of_the_edges_r2scan": {"valence": {"O 2p": 0.928, "Y 4p": 0.009, "La 5p": 0.026, "La 5d": 0.019, "La 4f": 0.008}, "conduction": {"O 2p": 0.02, "Y 4d": 0.373, "La 5d": 0.116, "La 4f": 0.49}}, "gap_eV": {"r²SCAN": 5.024, "HSE06": 6.281, "dielectric-dependent hybrid": 6.872, "that hybrid with spin–orbit coupling": 6.871}, "structure_before_relaxing_A": {"symbols": ["O", "O", "O", "O", "O", "O", "O", "O", "O", "O", "O", "O", "Y", "Y", "Y", "Y", "La", "La", "La", "La"], "cell": [[5.861, 0.0, 0.0], [0.0, 5.861, 0.0], [0.0, 0.0, 8.606186]], "positions": [[1.318725, 1.611775, -0.215136], [4.249225, 1.318725, 0.215136], [1.611775, 4.542275, -0.215136], [4.542275, 4.249225, 0.215136], [0.293075, 0.0, 2.151547], [2.637425, 2.9305, 2.151547], [1.318725, 1.611775, 4.51823], [4.249225, 1.318725, 4.087957], [1.611775, 4.542275, 4.51823], [4.542275, 4.249225, 4.087957], [-0.293075, 0.0, 6.45464], [3.223575, 2.9305, 6.45464], [0.0, 0.0, 0.0], [2.9305, 2.9305, 0.0], [0.0, 0.0, 4.303093], [2.9305, 2.9305, 4.303093], [2.9305, 0.0, 2.151547], [0.0, 2.9305, 2.151547], [2.9305, 0.0, 6.45464], [0.0, 2.9305, 6.45464]]}, "structure_after_relaxing_A": {"symbols": ["O", "O", "O", "O", "O", "O", "O", "O", "O", "O", "O", "O", "Y", "Y", "Y", "Y", "La", "La", "La", "La"], "cell": [[5.861, 0.0, 0.0], [0.0, 5.861, 0.0], [0.0, 0.0, 8.729434]], "positions": [[1.155156, 1.776696, 8.095579], [4.085656, 1.153804, 0.633856], [1.775344, 4.707196, 8.095579], [4.705844, 4.084304, 0.633856], [0.741908, 0.313469, 2.182359], [2.188592, 3.243969, 2.182359], [1.155156, 1.776696, 4.998573], [4.085656, 1.153804, 3.730861], [1.775344, 4.707196, 4.998573], [4.705844, 4.084304, 3.730861], [5.119092, -0.313469, 6.547076], [3.672408, 2.617031, 6.547076], [0.0, 0.0, 0.0], [2.9305, 2.9305, 0.0], [-0.0, 0.0, 4.364717], [2.9305, 2.9305, 4.364717], [3.037767, -0.268103, 2.182359], [-0.107267, 2.662397, 2.182359], [2.823233, 0.268103, 6.547076], [0.107267, 3.198603, 6.547076]]}}, {"material": "Ba₀.₅Pb₀.₅HfO₃", "is_an_ordered_model_of_an_alloy": true, "strains_along_the_cell_vectors_in_the_plane_percent": [0.0, 0.0], "principal_strains_in_the_plane_percent": [0.0, 0.0], "strain_along_the_growth_percent": 0.48, "mean_bonds_A": {"Hf–O": 2.087}, "mean_B_O_B_angles_degrees": {"in the plane": 169.5, "across the plane": 165.3}, "electronic_permittivity_r2scan": 4.97, "share_of_exact_exchange": 0.201, "orbitals_of_the_edges_r2scan": {"valence": {"O 2p": 0.79, "Pb 6s": 0.201}, "conduction": {"O 2s": 0.02, "O 2p": 0.037, "Hf 5d": 0.765, "Pb 6p": 0.173}}, "gap_eV": {"r²SCAN": 3.998, "HSE06": 4.745, "dielectric-dependent hybrid": 5.075, "that hybrid with spin–orbit coupling": 4.485}, "structure_before_relaxing_A": {"symbols": ["O", "O", "O", "O", "O", "O", "O", "O", "O", "O", "O", "O", "Hf", "Hf", "Hf", "Hf", "Ba", "Pb", "Ba", "Pb"], "cell": [[5.861, 0.0, 0.0], [0.0, 5.861, 0.0], [0.0, 0.0, 8.288]], "positions": [[1.318725, 1.611775, -0.207218], [4.249225, 1.318725, 0.207218], [1.611775, 4.542275, -0.207218], [4.542275, 4.249225, 0.207218], [0.293025, 0.0, 2.072], [2.637475, 2.9305, 2.072], [1.318725, 1.611775, 4.351218], [4.249225, 1.318725, 3.936782], [1.611775, 4.542275, 4.351218], [4.542275, 4.249225, 3.936782], [-0.293025, 0.0, 6.216], [3.223525, 2.9305, 6.216], [0.0, 0.0, 0.0], [2.9305, 2.9305, 0.0], [0.0, 0.0, 4.144], [2.9305, 2.9305, 4.144], [2.9305, 0.0, 2.072], [0.0, 2.9305, 2.072], [2.9305, 0.0, 6.216], [0.0, 2.9305, 6.216]]}, "structure_after_relaxing_A": {"symbols": ["O", "O", "O", "O", "O", "O", "O", "O", "O", "O", "O", "O", "Hf", "Hf", "Hf", "Hf", "Ba", "Pb", "Ba", "Pb"], "cell": [[5.861, 0.0, 0.0], [0.0, 5.861, 0.0], [0.0, 0.0, 8.32805]], "positions": [[1.369817, 1.560698, 8.142281], [4.288241, 1.357711, 0.002124], [1.572759, 4.503289, 8.325926], [4.491183, 4.300302, 0.185769], [0.128019, 0.235033, 2.082012], [2.692966, 2.805257, 2.082012], [1.369817, 1.560698, 4.349794], [4.288241, 1.357711, 4.161901], [1.572759, 4.503289, 4.166149], [4.491183, 4.300302, 3.978256], [5.732981, -0.235033, 6.246037], [3.168034, 3.055743, 6.246037], [0.0, -0.0, 0.0], [2.9305, 2.9305, 0.0], [0.0, -0.0, 4.164025], [2.9305, 2.9305, 4.164025], [2.967177, -0.037215, 2.082012], [0.162294, 2.766347, 2.082012], [2.893823, 0.037215, 6.246037], [-0.162294, 3.094653, 6.246037]]}}], "superlattice": {"thicknesses_A": {"Ba₀.₅Pb₀.₅HfO₃": 22.9, "LaYO₃": 28.4}, "atoms_held": [1, 3, 6, 8, 11, 14, 17, 20, 23, 26, 29, 31, 34, 36, 39, 42, 45, 48, 51, 53, 56, 59, 63, 66, 70, 73, 76, 79, 82, 85, 89, 92, 95, 98, 102, 105, 108, 111, 115, 118], "structure_before_relaxing_A": {"symbols": ["O", "O", "O", "O", "O", "O", "O", "O", "O", "O", "O", "O", "O", "O", "O", "O", "O", "O", "O", "O", "O", "O", "O", "O", "O", "O", "O", "O", "O", "O", "O", "O", "O", "Hf", "Hf", "Hf", "Hf", "Hf", "Hf", "Hf", "Hf", "Hf", "Hf", "Hf", "Ba", "Ba", "Ba", "Pb", "Pb", "Pb", "Ba", "Ba", "Pb", "Pb", "Pb", "O", "O", "O", "O", "O", "O", "O", "O", "O", "O", "O", "O", "O", "O", "O", "O", "O", "O", "O", "O", "O", "O", "O", "O", "O", "O", "O", "O", "O", "O", "O", "O", "O", "O", "O", "O", "O", "O", "O", "Y", "Y", "Y", "Y", "Y", "Y", "Y", "Y", "Y", "Y", "Y", "Y", "Y", "La", "La", "La", "La", "La", "La", "La", "La", "La", "La", "La", "La", "La"], "cell": [[5.861, 0.0, 0.0], [0.0, 5.861, 0.0], [0.0, 0.0, 51.272798]], "positions": [[1.369817, 1.560698, 51.087029], [1.369817, 1.560698, 8.142281], [1.369817, 1.560698, 16.470331], [4.288241, 1.357711, 8.330174], [4.288241, 1.357711, 16.658224], [1.572759, 4.503289, 51.270674], [1.572759, 4.503289, 8.325926], [1.572759, 4.503289, 16.653976], [4.491183, 4.300302, 8.513819], [4.491183, 4.300302, 16.841869], [0.128019, 0.235033, 2.082012], [0.128019, 0.235033, 10.410062], [0.128019, 0.235033, 18.738112], [2.692966, 2.805257, 2.082012], [2.692966, 2.805257, 10.410062], [2.692966, 2.805257, 18.738112], [1.369817, 1.560698, 4.349794], [1.369817, 1.560698, 12.677844], [1.369817, 1.560698, 21.005894], [4.288241, 1.357711, 4.161901], [4.288241, 1.357711, 12.489951], [4.288241, 1.357711, 20.818001], [1.572759, 4.503289, 4.166149], [1.572759, 4.503289, 12.494199], [1.572759, 4.503289, 20.822249], [4.491183, 4.300302, 3.978256], [4.491183, 4.300302, 12.306306], [4.491183, 4.300302, 20.634356], [5.732981, 5.625967, 6.246037], [5.732981, 5.625967, 14.574087], [3.168034, 3.055743, 6.246037], [3.168034, 3.055743, 14.574087], [3.168034, 3.055743, 22.902137], [-0.0, -0.0, 0.0], [-0.0, -0.0, 8.32805], [-0.0, -0.0, 16.6561], [2.9305, 2.9305, 8.32805], [2.9305, 2.9305, 16.6561], [-0.0, -0.0, 4.164025], [-0.0, -0.0, 12.492075], [-0.0, -0.0, 20.820125], [2.9305, 2.9305, 4.164025], [2.9305, 2.9305, 12.492075], [2.9305, 2.9305, 20.820125], [2.967177, 5.823785, 2.082012], [2.967177, 5.823785, 10.410062], [2.967177, 5.823785, 18.738112], [0.162294, 2.766347, 2.082012], [0.162294, 2.766347, 10.410062], [0.162294, 2.766347, 18.738112], [2.893823, 0.037215, 6.246037], [2.893823, 0.037215, 14.574087], [5.698706, 3.094653, 6.246037], [5.698706, 3.094653, 14.574087], [5.698706, 3.094653, 22.902137], [1.155156, 1.776696, 24.450641], [1.155156, 1.776696, 33.180075], [1.155156, 1.776696, 41.909509], [4.085656, 1.153804, 25.718352], [4.085656, 1.153804, 34.447786], [4.085656, 1.153804, 43.17722], [4.085656, 1.153804, 0.633856], [1.775344, 4.707196, 24.450641], [1.775344, 4.707196, 33.180075], [1.775344, 4.707196, 41.909509], [4.705844, 4.084304, 25.718352], [4.705844, 4.084304, 34.447786], [4.705844, 4.084304, 43.17722], [4.705844, 4.084304, 0.633856], [0.741908, 0.313469, 27.266855], [0.741908, 0.313469, 35.996289], [0.741908, 0.313469, 44.725723], [2.188592, 3.243969, 27.266855], [2.188592, 3.243969, 35.996289], [2.188592, 3.243969, 44.725723], [1.155156, 1.776696, 30.083069], [1.155156, 1.776696, 38.812503], [1.155156, 1.776696, 47.541937], [4.085656, 1.153804, 28.815357], [4.085656, 1.153804, 37.544791], [4.085656, 1.153804, 46.274225], [1.775344, 4.707196, 30.083069], [1.775344, 4.707196, 38.812503], [1.775344, 4.707196, 47.541937], [4.705844, 4.084304, 28.815357], [4.705844, 4.084304, 37.544791], [4.705844, 4.084304, 46.274225], [5.119092, 5.547531, 22.902138], [5.119092, 5.547531, 31.631572], [5.119092, 5.547531, 40.361006], [5.119092, 5.547531, 49.09044], [3.672408, 2.617031, 31.631572], [3.672408, 2.617031, 40.361006], [3.672408, 2.617031, 49.09044], [-0.0, -0.0, 25.084496], [-0.0, -0.0, 33.81393], [-0.0, -0.0, 42.543364], [2.9305, 2.9305, 25.084496], [2.9305, 2.9305, 33.81393], [2.9305, 2.9305, 42.543364], [2.9305, 2.9305, -0.0], [-0.0, -0.0, 29.449213], [-0.0, -0.0, 38.178647], [-0.0, -0.0, 46.908081], [2.9305, 2.9305, 29.449213], [2.9305, 2.9305, 38.178647], [2.9305, 2.9305, 46.908081], [3.037767, 5.592897, 27.266855], [3.037767, 5.592897, 35.996289], [3.037767, 5.592897, 44.725723], [5.753733, 2.662397, 27.266855], [5.753733, 2.662397, 35.996289], [5.753733, 2.662397, 44.725723], [2.823233, 0.268103, 22.902138], [2.823233, 0.268103, 31.631572], [2.823233, 0.268103, 40.361006], [2.823233, 0.268103, 49.09044], [0.107267, 3.198603, 31.631572], [0.107267, 3.198603, 40.361006], [0.107267, 3.198603, 49.09044]]}, "structure_after_relaxing_A": {"symbols": ["O", "O", "O", "O", "O", "O", "O", "O", "O", "O", "O", "O", "O", "O", "O", "O", "O", "O", "O", "O", "O", "O", "O", "O", "O", "O", "O", "O", "O", "O", "O", "O", "O", "Hf", "Hf", "Hf", "Hf", "Hf", "Hf", "Hf", "Hf", "Hf", "Hf", "Hf", "Ba", "Ba", "Ba", "Pb", "Pb", "Pb", "Ba", "Ba", "Pb", "Pb", "Pb", "O", "O", "O", "O", "O", "O", "O", "O", "O", "O", "O", "O", "O", "O", "O", "O", "O", "O", "O", "O", "O", "O", "O", "O", "O", "O", "O", "O", "O", "O", "O", "O", "O", "O", "O", "O", "O", "O", "O", "Y", "Y", "Y", "Y", "Y", "Y", "Y", "Y", "Y", "Y", "Y", "Y", "Y", "La", "La", "La", "La", "La", "La", "La", "La", "La", "La", "La", "La", "La"], "cell": [[5.861, 0.0, 0.0], [0.0, 5.861, 0.0], [0.0, 0.0, 51.272798]], "positions": [[1.180495, 1.58919, 50.7016], [1.369817, 1.560698, 8.142281], [1.511588, 1.429763, 16.507634], [4.288241, 1.357711, 8.330174], [4.443849, 1.516752, 16.780145], [1.661886, 4.668488, 50.701789], [1.572759, 4.503289, 8.325926], [1.490315, 4.429653, 16.58985], [4.491183, 4.300302, 8.513819], [4.383224, 4.419483, 16.778077], [0.209954, -0.150953, 2.031141], [0.128019, 0.235033, 10.410062], [0.14972, 0.109537, 18.750051], [2.647953, 2.95531, 2.122755], [2.692966, 2.805257, 10.410062], [2.907049, 2.957416, 18.751232], [1.4876, 1.404366, 4.338749], [1.369817, 1.560698, 12.677844], [1.574021, 1.385198, 21.036032], [4.329333, 1.379841, 4.097986], [4.288241, 1.357711, 12.489951], [4.481617, 1.572815, 20.519417], [1.456516, 4.384511, 4.303698], [1.572759, 4.503289, 12.494199], [1.51929, 4.472926, 21.080735], [4.445185, 4.320581, 3.978704], [4.491183, 4.300302, 12.306306], [4.257883, 4.564879, 20.82869], [5.691299, 5.632732, 6.240921], [5.732981, 5.625967, 14.574087], [3.192805, 3.043469, 6.254738], [3.168034, 3.055743, 14.574087], [3.286822, 2.607682, 22.869546], [-0.063997, 0.002355, -0.110836], [0.0, 0.0, 8.32805], [0.000427, -0.025621, 16.665258], [2.9305, 2.9305, 8.32805], [2.862097, 2.953017, 16.661113], [-0.001026, 0.042537, 4.155725], [0.0, 0.0, 12.492075], [-0.007042, -0.026265, 20.839022], [2.885059, 2.918238, 4.15809], [2.9305, 2.9305, 12.492075], [2.911394, 2.952548, 20.860638], [2.919719, 5.840585, 2.137269], [2.967177, 5.823785, 10.410062], [2.90022, 5.845992, 18.737776], [-0.009485, 3.197994, 2.1624], [0.162294, 2.766347, 10.410062], [-0.318955, 2.68187, 18.684307], [2.899847, 0.027883, 6.257186], [2.893823, 0.037215, 14.574087], [5.690454, 3.155508, 6.23178], [5.698706, 3.094653, 14.574087], [5.797416, 2.711492, 22.962211], [0.923668, 1.992001, 24.829982], [1.155156, 1.776696, 33.180075], [1.156691, 1.776089, 41.91317], [4.103113, 1.176405, 25.61266], [4.085656, 1.153804, 34.447786], [4.104883, 1.172292, 43.195616], [4.059273, 0.97547, 0.073115], [2.038746, 4.958057, 24.532606], [1.775344, 4.707196, 33.180075], [1.774017, 4.706661, 41.910496], [4.657853, 4.138456, 25.68863], [4.705844, 4.084304, 34.447786], [4.690042, 4.102802, 43.196259], [4.884875, 4.000525, 0.162871], [0.750027, 0.278563, 27.258924], [0.741908, 0.313469, 35.996289], [0.759835, 0.315381, 44.733658], [2.18632, 3.265345, 27.26636], [2.188592, 3.243969, 35.996289], [2.172247, 3.246528, 44.719598], [1.189988, 1.751301, 30.09086], [1.155156, 1.776696, 38.812503], [1.17653, 1.737679, 47.597472], [4.126863, 1.192227, 28.752598], [4.085656, 1.153804, 37.544791], [4.106984, 1.146618, 46.282549], [1.752703, 4.679904, 30.112884], [1.775344, 4.707196, 38.812503], [1.769903, 4.677335, 47.581306], [4.684386, 4.118485, 28.763936], [4.705844, 4.084304, 37.544791], [4.698928, 4.084588, 46.289796], [5.431639, 6.151941, 22.852991], [5.11488, 5.546399, 31.627209], [5.119092, 5.547531, 40.361006], [5.23074, 5.585067, 49.131498], [3.683151, 2.61542, 31.627204], [3.672408, 2.617031, 40.361006], [3.633354, 2.656352, 49.028778], [0.084934, -0.048256, 25.121805], [0.0, 0.0, 33.81393], [0.005985, 0.000945, 42.543847], [2.867207, 2.935571, 25.122228], [2.9305, 2.9305, 33.81393], [2.926763, 2.931831, 42.54252], [2.981901, 2.928362, -0.071318], [0.006335, -0.003776, 29.435521], [0.0, 0.0, 38.178647], [0.035972, -0.015091, 46.900195], [2.94218, 2.940463, 29.434659], [2.9305, 2.9305, 38.178647], [2.906704, 2.91593, 46.894219], [3.083867, 5.605239, 27.207152], [3.037767, 5.592897, 35.996289], [3.060145, 5.588654, 44.729599], [5.750713, 2.645, 27.203139], [5.753733, 2.662397, 35.996289], [5.736983, 2.659024, 44.72743], [2.987794, 0.104259, 22.796897], [2.817861, 0.268577, 31.626401], [2.823233, 0.268103, 40.361006], [2.845909, 0.25127, 49.129066], [0.12136, 3.196755, 31.618678], [0.107267, 3.198603, 40.361006], [0.078864, 3.161796, 49.140196]]}}, "run_times": ["r²SCAN relaxation of a strained layer in the DFT code, 4 runs (20 atoms): 64 to 135 s each on 16 vCPUs (AMD EPYC, Intel Xeon).", "r²SCAN bands and permittivity of a strained layer in the DFT code, 2 runs (20 atoms): 150 to 286 s each on 16 vCPUs (Intel Xeon).", "r²SCAN, HSE06, dielectric-dependent hybrid and spin–orbit levels of a strained layer in the DFT code, 2 runs (20 atoms): 301 to 302 s each on 16 vCPUs (AMD EPYC, Intel Xeon).", "r²SCAN relaxation of the superlattice (120 atoms): 937 s on 16 vCPUs (Intel Xeon)."]}